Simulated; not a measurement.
{"formula": "LiPbYF6", "space_group": "P-31c", "property": "effective masses", "method": {"name": "r²SCAN without spin–orbit coupling or phonons, as the bare bands' conductivity masses, averaged over each edge's carriers at 300 K", "program": "The DFT code and BoltzTraP2 26.3.1", "known_error": "Without spin–orbit coupling, masses in compounds of Tl, Pb, Bi, Po or At can be far off, and in our tests on two lead chalcogenides were about four times the measured ones or more."}, "notes": ["A carrier's mass is the harmonic mean over directions.", "The distance to the next band is the least at one k-point, among the states within 0.1 eV of the edge.", "Spin–orbit coupling on its heavy atoms can change the masses markedly.", "The remaining notes are on the crystal's structure and ground state.", "The gap of a halide in r²SCAN is typically 25 to 35% too narrow, by our tests.", "With spin–orbit coupling a gap in r²SCAN is usually too narrow, so it needn't be nearer the real one than the gap without."], "values": {"electron_mass_mₑ": 1.1, "electron_masses_by_direction_mₑ": {"in the ab plane": 1.1, "along c": 1.1}, "electron_density_of_states_mass_mₑ": 2.4, "effective_density_of_conduction_states_at_300_K_per_cm3": 9.4e+19, "conduction_bottom_at": "M", "distance_to_the_next_conduction_band_eV": 0.31, "hole_mass_mₑ": 1.6, "hole_masses_by_direction_mₑ": {"in the ab plane": 2.1, "along c": 1.1}, "hole_density_of_states_mass_mₑ": 1.7, "effective_density_of_valence_states_at_300_K_per_cm3": 5.6e+19, "valence_top_at": "Γ", "distance_to_the_next_valence_band_eV": 0.41}, "structure": {"cell": {"a": 5.517, "c": 10.565}, "sites": [["Li", "2c", "1/3", "2/3", 0.25], ["Pb", "2b", 0, 0, 0], ["Y", "2d", "2/3", "1/3", 0.25], ["F", "12i", 0.0161, 0.3664, 0.1411]], "relaxed_in": "r²SCAN", "starting_structure": "a calculated one from the Alexandria database"}, "ground_state": {"method": "r²SCAN", "program": "dft", "energy_above_hull_meV_per_atom": 116, "magnetic_order": "none"}, "run_times": {"this_property": ["r²SCAN single point with band energies, 2 runs (18 atoms, 48 k-points): 5 s (bands at 3 k-points) and 10 s (bands at 35 k-points) on 4 vCPUs (Intel Xeon).", "r²SCAN single point with band energies, 4 runs (18 atoms, 48 k-points): from 15 s (bands at 213 k-points) to 27 s (bands at 240 k-points) on 16 vCPUs (Intel Xeon), summing to 77 s.", "BoltzTraP2, band interpolation and Boltzmann transport (18 atoms, 4 bands, 455 irreducible k-points): 17 s on 4 vCPUs (Intel Xeon).", "Together these used 23 vCPU-minutes."]}}